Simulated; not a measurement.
{"formula": "HfN", "space_group": "Fm-3m", "property": "a structure, formation energy and energy above competing phases from up to four learned potentials", "method": {"name": "a look by learned potentials, starting from the crystal as relaxed in r²SCAN", "program": "UPET 0.3.1; MACE 0.3.16; ASE 3.30", "run_in": "the learned potential PET-MAD", "as_run": ["Learned potentials relaxed the crystal again, with its symmetry kept, so the structure and all values here come from their relaxations and not from DFT's. They give no moments and no gap. This is PET-MAD's structure."], "in_general": "Up to four learned potentials, and not DFT, relax the crystal, its elements and its likeliest competing phases: PET-MAD 1.6 and PET-OMATPES, which learned r²SCAN, and PET-OMat and MACE-MPA-0, which learned PBE. The first that suits it gives the values. None has dispersion or tells magnetic orders apart. For nine in ten dense, nonmagnetic crystals, volume was within 1% of r²SCAN's, and energy above competing phases within 25 meV per atom. ASE relaxes each structure, and our own scripts compare their energies. A gas is taken as a solid, with a fixed correction to r²SCAN's gas in the potentials that learned that functional."}, "notes": ["potential | learned from | space group | volume (Å³ per atom) | formation energy (eV per atom) | height above the lowest mixture (meV per atom) | height above the formula's lowest other listed structure (meV per atom)", "Fixed settings of the potentials' relaxations of a crystal and its competing phases, unless a run says otherwise: BFGS moves the atoms and the cell together, in steps of up to 0.15 Å, until the forces are under 0.003 eV/Å or ten energies in a row lie within 0.04 meV per atom. It stops after 300 steps, or fewer in a cell of over 20 atoms, and has then settled only if its energy moved by under 2 meV per atom in the last fifth of those steps."], "structure": {"cell": {"a": 4.525}, "sites": [["Hf", "4a", 0, 0, 0], ["N", "4b", 0.5, 0.5, 0.5]], "relaxed_in": "r²SCAN", "starting_structure": "a measured one from the Crystallography Open Database"}, "values": {"volume_in_a_learned_potential_at_its_own_relaxed_structure_in_Å³_per_atom": 11.62, "formation_energy_in_a_learned_potential_at_its_own_relaxed_structures_in_eV_per_atom": -1.877, "energy_above_competing_phases_in_a_learned_potential_at_its_own_relaxed_structures_in_meV_per_atom": -26}, "notes_on_the_results": {"notes": ["Learned potentials relaxed the crystal again, with its symmetry kept, so the structure and all values here come from their relaxations and not from DFT's. They give no moments and no gap. This is PET-MAD's structure.", "Relaxed HfN: space group Fm-3m, 2 atoms in the primitive cell, 11.62 Å³ per atom, 13.75 g/cm³", "{\"group\": \"Fm-3m\", \"cell\": {\"a\": 4.53}, \"sites\": [[\"Hf\", \"4a\", 0, 0, 0], [\"N\", \"4b\", 0.5, 0.5, 0.5]]}", "Neighbours: Hf has 6 N at 2.26 Å and 12 Hf at 3.20 Å [HfN₆ octahedron]. N has 6 Hf at 2.26 Å.", "PET-MAD | r²SCAN | Fm-3m | 11.62 | −1.877 | −26 | 2", "PET-OMATPES | r²SCAN | Fm-3m | 11.48 | −1.939 | −28 | 25", "PET-OMat | PBE | Fm-3m | 11.65 | −1.747 | −41 | 0", "MACE-MPA-0 | PBE | Fm-3m | 11.65 | −1.759 | −41 | 0", "Each potential's energies are on its own scale. It relaxed the elements too, and the listed phases that were likeliest to compete: 7 compounds of other formulas and one other structure of this formula. In PET-MAD the energy above these competing phases is −26 meV per atom, which is the height above the mixture. The crystal lies within 5 meV per atom of the lowest other listed structure in that potential, which counts as a tie.", "In PET-MAD, PET-OMat and MACE-MPA-0, the lowest mixture is 68% Hf₁₁N₁₂ (from OQMD, space group P-1) and 32% Hf₆N₅ (from Alexandria, space group C2/m), by atoms. In PET-OMATPES, it is 82% Hf₁₁N₁₂ (from OQMD, space group P-1) and 18% Hf₃N₂ (from the Materials Project, space group R-3m), by atoms. In each potential, the formula's lowest other listed structure is HfN (from OQMD, space group P6_3/mmc).", "Relaxing the crystal took 2 steps in PET-MAD, 2 steps in PET-OMATPES (from PET-MAD's result), 2 steps in PET-OMat and 2 steps in MACE-MPA-0."]}, "run_times": {"this_calculation": ["The learned potentials MACE-MPA-0, PET-MAD, PET-OMat and PET-OMATPES, relaxation in each, 13 runs: from 12 s (2 atoms) to 41 s (15 atoms) on 4 vCPUs, summing to 5.9 min."]}}